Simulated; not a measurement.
{"material": "amorphous Sn₇₃Ge₁₅Zn₁₂ oxide", "family": "amorphous oxide semiconductors", "design": {"base": "Sn", "second": "Zn", "second_percent": 12, "third": "Ge", "third_percent": 15, "fourth": null, "fourth_percent": 0}, "nominal_atomic_percent": {"Ge": 5.21, "O": 65.28, "Sn": 25.35, "Zn": 4.17}, "method": "One cell of this glass, which learned potentials quenched from the melt and DFT then relaxed. One cell's values scatter about the glass's. Springs kept the hot anions from pairing. So fast a quench leaves more disorder than a real glass has, and the composition may really crystallise or unmix. VASP then calculated the cells in r²SCAN+rVV10 at one k-point, without spin. A cell counts as relaxed if no force is over 0.15 eV/Å. A learned potential proposes how the ions follow a strain or a field, and directions in which it slides are pinned. That can leave one cell's modulus a fifth too high. The moduli are Voigt's averages, an upper bound. Neighbours are counted within 1.32 times the cation's usual distance to its three nearest anions, and their means are over the cations. The mean bond length averages each kind of bond's median. The formation energy is from the elements' crystals and molecules, whose runs had their own cutoff and k-meshes, with no correction. The electrons' responses are plain r²SCAN's. ε∞ is from our DFT code, by perturbation theory on a 3×3×3 mesh, with the cells as VASP had relaxed them. The ions' part of κ is VASP's, with Born charges from a finite field at one k-point. The spectrum is VASP's, of independent electrons on a 3×3×3 mesh, with the empty bands raised by HSE06's shift. Tauc's line is fitted where α is 30,000 to 200,000 per cm, and no gap is given where it ends well below the cells' lowest transitions. The index is at 633 nm, from our DFT code's ε∞, with that spectrum's dispersion.", "check_against_measurements": {"summary": "Against measurements on dense films and bulk glasses of oxides and oxynitrides, this method's mean error, and its root-mean-square error in a change, were: density 1% low and 5% (45 cases); Young's modulus 18% low and 21% (29 cases); index 1% high and 3% (34 cases); dielectric constant κ 3% low and 37% (76 cases); Tauc gap 13% low and 23% (31 cases, and 1 with no value). Over amorphous materials of all sorts, they were 1% high and 2% for 50 bond lengths, and 1% high and 13% for 53 coordination numbers. No formation energy or thermal conductivity was compared. Those cases had ε∞ from VASP's finite field at one k-point, so the index and κ with our DFT code's ε∞ haven't been compared with measurements.", "properties": {"density": {"bar": "met", "least_change_taken_as_resolved": "12%"}, "Young's modulus": {"bar": "missed, with an error in a change of 21% (23% among films), against a bar of 11% and 64% for predicting no change", "least_change_taken_as_resolved": "26%"}, "refractive index": {"bar": "missed, with an error in a change of 4.1% among films, against a bar of 3.5% and 19% for predicting no change", "least_change_taken_as_resolved": "7%"}, "dielectric constant κ": {"bar": "missed, with an error in a change of 37% (45% among films), against a bar of 15% and 90% for predicting no change", "least_change_taken_as_resolved": "57%"}, "mean bond length": {"bar": "missed, with an error in a change of 2.7% among films, against a bar of 2% and 22% for predicting no change", "least_change_taken_as_resolved": "4%"}, "mean coordination number": {"bar": "missed, with an error in a change of 13% (15% among films), against a bar of 10% and 69% for predicting no change", "least_change_taken_as_resolved": "17%"}}}, "atoms_in_the_cell": {"Ge": 5, "O": 64, "Sn": 25, "Zn": 4}, "density_g_per_cm3": 6.088, "youngs_modulus_gpa": 105.352, "mean_coordination": 5.382, "mean_bond_length_angstrom": 2.021, "formation_energy_ev_per_atom": -1.721, "static_dielectric_constant": 14.312, "refractive_index": 2.078, "tauc_gap_ev": 2.263, "bulk_modulus_gpa": 80.98, "shear_modulus_gpa": 41.051, "electronic_dielectric_constant": 4.088, "hse06_gap_between_levels_at_gamma_ev": 2.179, "failures": [], "structure_from_the_learned_potential": {"cubic_cell_side_angstrom": 10.86, "positions_angstrom": {"Ge": [[3.121, 6.973, 9.69], [0.695, 2.474, 9.393], [6.023, 2.036, 6.215], [4.645, 1.118, 1.774], [8.11, 7.978, 3.483]], "O": [[6.687, 7.109, 4.903], [8.802, 9.037, 2.032], [4.422, 8.201, 10.012], [4.891, 9.713, 4.197], [8.413, 3.921, 4.07], [4.254, 2.672, 8.605], [6.12, 6.16, 0.554], [2.409, 7.219, 8.127], [8.097, 4.283, 0.917], [0.594, 6.611, 3.089], [7.556, 1.504, 10.609], [3.904, 5.857, 4.42], [1.824, 6.99, 0.0], [5.479, 3.453, 5.371], [5.08, 0.243, 9.221], [4.176, 1.965, 3.195], [9.305, 10.171, 10.682], [6.855, 2.441, 7.675], [7.133, 0.878, 5.429], [2.968, 4.481, 1.622], [2.332, 8.589, 3.508], [9.738, 0.401, 6.806], [2.387, 0.2, 4.6], [0.335, 3.321, 0.079], [3.842, 8.055, 5.722], [1.993, 1.382, 9.621], [0.407, 3.494, 7.962], [9.277, 8.752, 7.389], [2.196, 3.596, 4.083], [1.759, 1.533, 6.814], [0.24, 9.107, 9.308], [1.152, 6.861, 5.901], [9.096, 1.513, 1.817], [0.082, 10.114, 3.851], [10.033, 1.548, 9.471], [0.931, 8.996, 1.416], [6.989, 7.21, 8.942], [7.958, 9.528, 4.452], [8.831, 4.187, 9.334], [1.25, 1.359, 1.922], [4.811, 2.289, 0.444], [3.141, 9.972, 7.616], [3.751, 5.347, 9.843], [4.073, 7.308, 2.059], [9.233, 6.836, 0.064], [9.546, 7.422, 4.672], [4.603, 0.964, 6.426], [6.645, 9.437, 0.063], [10.55, 6.316, 8.46], [7.671, 10.594, 8.376], [6.396, 8.225, 2.68], [6.1, 4.127, 9.877], [5.48, 4.419, 2.457], [0.909, 9.309, 6.243], [3.631, 10.556, 1.605], [8.379, 6.348, 2.782], [0.011, 2.078, 4.829], [8.013, 5.371, 6.782], [6.313, 0.506, 2.145], [10.593, 3.997, 2.646], [6.284, 8.905, 6.971], [2.775, 4.403, 6.722], [10.578, 4.66, 5.73], [4.916, 6.037, 7.224]], "Sn": [[4.916, 7.642, 4.032], [6.107, 9.356, 8.954], [6.022, 2.084, 9.47], [9.135, 2.795, 0.155], [1.268, 3.331, 5.922], [3.07, 6.319, 6.31], [5.547, 8.005, 0.883], [10.171, 8.468, 0.37], [9.816, 5.398, 3.933], [8.035, 10.065, 6.385], [0.542, 0.336, 5.593], [6.734, 6.826, 6.925], [3.314, 0.985, 8.176], [1.453, 3.277, 2.08], [0.388, 7.91, 7.643], [4.762, 4.451, 0.56], [4.198, 3.869, 3.899], [7.959, 10.801, 1.134], [0.547, 8.205, 4.49], [2.063, 7.293, 1.928], [1.855, 10.512, 2.671], [7.743, 5.667, 10.268], [3.713, 10.075, 5.734], [9.689, 10.507, 8.737], [9.697, 4.809, 7.603]], "Zn": [[6.461, 10.708, 3.927], [9.505, 2.432, 3.49], [7.338, 4.638, 2.675], [4.5, 4.45, 8.15]]}}, "structure_relaxed_by_dft": {"cubic_cell_side_angstrom": 10.798, "positions_angstrom": {"Ge": [[3.054, 6.981, 9.616], [0.704, 2.46, 9.363], [6.039, 2.058, 6.224], [4.628, 1.126, 1.799], [8.041, 7.936, 3.46]], "O": [[6.623, 7.098, 4.852], [8.782, 8.958, 2.02], [4.364, 8.199, 9.928], [4.882, 9.685, 4.167], [8.277, 3.867, 4.082], [4.215, 2.679, 8.578], [6.064, 6.181, 0.553], [2.364, 7.189, 8.042], [8.006, 4.252, 0.939], [0.514, 6.491, 3.048], [7.515, 1.496, 10.573], [3.853, 5.827, 4.374], [1.732, 6.964, 10.759], [5.485, 3.511, 5.44], [5.049, 0.264, 9.214], [4.302, 1.919, 3.303], [9.279, 10.08, 10.609], [6.85, 2.458, 7.696], [7.154, 0.938, 5.4], [2.765, 4.712, 1.584], [2.356, 8.387, 3.456], [9.727, 0.389, 6.756], [2.406, 0.145, 4.53], [0.342, 3.313, 0.109], [3.826, 8.018, 5.694], [1.984, 1.346, 9.592], [0.427, 3.471, 7.927], [9.199, 8.673, 7.332], [2.191, 3.545, 4.039], [1.775, 1.499, 6.754], [0.28, 9.061, 9.217], [1.119, 6.766, 5.832], [9.113, 1.465, 1.811], [0.111, 10.031, 3.763], [9.974, 1.548, 9.424], [0.99, 8.869, 1.416], [6.943, 7.21, 8.881], [7.928, 9.512, 4.412], [8.767, 4.156, 9.301], [1.51, 1.356, 1.862], [4.711, 2.349, 0.495], [3.144, 9.902, 7.597], [3.696, 5.352, 9.78], [4.056, 7.223, 1.999], [9.192, 6.788, 0.061], [9.467, 7.378, 4.65], [4.622, 0.973, 6.411], [6.629, 9.407, 0.045], [10.482, 6.264, 8.416], [7.638, 10.557, 8.319], [6.345, 8.219, 2.646], [6.036, 4.151, 9.832], [5.348, 4.418, 2.461], [0.92, 9.226, 6.165], [3.712, 10.429, 1.591], [8.272, 6.287, 2.77], [0.014, 2.045, 4.779], [7.966, 5.366, 6.733], [6.32, 0.543, 2.116], [10.464, 3.928, 2.644], [6.216, 8.908, 6.898], [2.794, 4.348, 6.625], [10.475, 4.586, 5.699], [4.881, 6.034, 7.189]], "Sn": [[4.846, 7.627, 3.972], [6.069, 9.326, 8.889], [5.976, 2.108, 9.473], [9.075, 2.787, 0.184], [1.25, 3.295, 5.892], [3.042, 6.287, 6.261], [5.476, 8.037, 0.868], [10.193, 8.39, 0.346], [9.691, 5.34, 3.921], [8.003, 10.026, 6.336], [0.572, 0.303, 5.513], [6.691, 6.824, 6.866], [3.31, 0.976, 8.152], [1.406, 3.276, 2.075], [0.359, 7.85, 7.562], [4.684, 4.522, 0.569], [4.188, 3.827, 3.986], [7.954, 10.704, 1.141], [0.547, 8.115, 4.41], [2.07, 6.959, 1.915], [1.901, 10.354, 2.597], [7.682, 5.653, 10.225], [3.729, 10.026, 5.721], [9.651, 10.457, 8.685], [9.623, 4.757, 7.573]], "Zn": [[6.431, 10.722, 3.908], [9.368, 2.382, 3.516], [7.211, 4.606, 2.681], [4.516, 4.44, 8.101]]}}, "run_times": ["r²SCAN response to a field in our DFT code, 4 runs (98 to 101 atoms): 27 to 34 s each on one H100."]}